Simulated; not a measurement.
{"formula": "RbSrSnSe3", "space_group": "Cmcm", "property": "optical response and colour of a metal", "method": {"name": "r²SCAN+rVV10", "program": "dft", "known_error": "In our tests on 21 metals, its reflectance near 633 nm missed the measured one by 4 percentage points in the median, but by 19 to 28 in copper, TiN and AuAl₂, and in an earlier test by 38 in VN."}, "notes": ["The spectrum is that of independent particles, without local fields or spin–orbit coupling. The free electrons' damping isn't calculated, but taken as 0.1 eV. The transitions between bands are smeared by 0.1 eV, and their lifetimes, which would smooth peaks and dips, are left out.", "A reflectance is a flat surface's at normal incidence, and the colour is that of its mirror reflection in daylight. They and ε are means over polarisations. The film is free-standing and has that mean ε, and the sunlight is AM1.5G. The sphere is far smaller than the wavelength, and a value for a range is a mean over photon energy. The dip is the lowest clear local minimum from 390 to 750 nm, and its place is only rough.", "The lowest plasmon is taken as the first energy at which ε₁ rises through zero with an ε₂ under 2, or under 5 if that zero is sharp. The strongest peak of energy loss can lie far higher."], "caution": "Some of these results are doubtful; see the notes after them.", "structure": {"cell": {"a": 4.862, "b": 14.254, "c": 11.814}, "sites": [["Rb", "4c", 0, 0.2497, 0.25], ["Sr", "4a", 0, 0, 0], ["Sn", "4c", 0, 0.5212, 0.25], ["Se", "4c", 0, 0.9363, 0.25], ["Se", "8f", 0, 0.3692, 0.5767]], "relaxed_in": "r²SCAN+rVV10", "starting_structure": "a calculated one from the Alexandria database"}, "values": {"unscreened_plasma_energy_of_free_electrons_eV": 2.51, "least_unscreened_plasma_energy_over_polarisations_eV": 0.14, "polarisation_of_plasmon_and_onset": "along a", "lowest_plasmon_eV": 1.8, "interband_onset_eV": 2.43, "width_of_clear_window_above_plasmon_eV": 0.62, "reflectance_percent": {"450 nm": 16, "550 nm": 14, "633 nm": 14, "650 nm": 14}, "permittivity_at_633_nm": {"ε1": 4.3, "ε2": 0.52}, "dip_in_reflectance": {"wavelength_nm": 590, "reflectance_percent": 14}, "interband_ε2": {"0.5 eV": 0.0, "0.75 eV": 0.0, "1 eV": 0.0, "1.25 eV": 0.0, "1.5 eV": 0.0, "2 eV": 0.48, "3 eV": 1.2, "5 eV": 7.8}, "colour_CIELAB": {"L*": 45, "a*": 1, "b*": -5, "C*": 5}, "sunlight_absorbed_by_an_opaque_piece_percent": 72, "daylight_through_a_10_nm_film_percent": 89, "width_of_hyperbolic_range_eV": 1.44, "absorption_of_a_small_sphere_in_water_um2_per_um3": {"400 to 700 nm": 4.3, "700 to 1350 nm": 14}, "mean_interband_ε2_from_800_to_2500_nm": 0.0}, "ground_state": {"method": "r²SCAN+rVV10", "program": "dft", "energy_above_hull_meV_per_atom": 62, "magnetic_order": "none"}, "notes_on_the_results": {"notes": ["The free electrons' plasma energy is 2.51 eV (4.3 along a, 0.1 along b and 0.2 along c). The plasmon is given for light polarised along a, where the crystal conducts best. With the transitions between bands, the lowest plasmon lies at 1.80 eV, where that polarisation's ε₁ rises through zero and ε₂, with the free electrons' part, is 0.67. By axis, the lowest plasmons are: 1.80 eV along a, none under 8 eV (a zero at 7.09 eV is too damped) along b and none under 8 eV (a zero at 7.11 eV is too damped) along c.", "Up to 8 eV, the mean ε₂ of the transitions between bands has local peaks of 7.7 at 5.1 eV and 6.5 at 6.7 eV. For light polarised along a, the ε₂ of the transitions between bands first reaches 1 at 2.43 eV. It stays under 1 from the plasmon up to 2.43 eV, which is a clear window of 0.62 eV.", "At 633 nm, by axis, ε is 0.80 + 1.0i along a, 5.7 + 0.40i along b and 6.5 + 0.12i along c. Depending on the polarisation, it reflects 6% along a, 17% along b and 19% along c, a contrast of 13 points.", "Between 0.5 and 5 eV, a small sphere of it in water absorbs with its most prominent peak at 1.47 eV, where its cross-section for each volume is 88 μm² per μm³ and ε is −3.5 + 0.59i for the polarisation that absorbs most. The sphere's plasmon needs ε₁ near −3.5 and a small ε₂.", "From 0.3 eV, the lowest energy that is looked at, to 1.74 eV the crystal is hyperbolic: ε₁ is negative for one polarisation and positive for another, and in both larger in size than ε₂. The loss matters least at 1.11 eV, where ε is −10 + 1.4i along a, 5.0 + 0.00i along b and 5.7 + 0.00i along c. Its upper end is set by the negative ε₁, and just beyond it ε is −0.44 + 0.55i along a.", "Its free electrons move almost only along one direction. Such a metal often opens a gap by a Peierls distortion, which needs a larger cell or less symmetry than the relaxation allows."]}, "run_times": {"this_property": ["r²SCAN+rVV10 single point with independent-particle optics (12 atoms, 162 k-points, 201 bands, k·p interpolation between the k-points): 61 s on 16 vCPUs (Intel Xeon)."]}}